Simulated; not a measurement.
{"formula": "LaMnGe3", "space_group": "P6_3/mmc", "property": "magnetic ground state among collinear orders", "method": {"name": "r²SCAN", "program": "dft", "known_error": "On metals of V to Ni other than oxides and halides in our tests, it told rightly whether a magnet has a net moment or is an antiferromagnet in 82 of 96, made strong magnets' net moments 14% too large on average, and gave moments to 13 of 22 that have no magnetic order. Its competing phases and elements may have used any of our builds. Put on one zero, their energies agreed within 0.13 meV per atom in nine of ten, but about one magnetic run in fifty ended in another state."}, "notes": ["The moments are spins alone, and a site's is that within a sphere whose radius is about 0.4 of its atom's shortest bond.", "The polarisation is averaged over about 0.1 eV.", "Moments that are too large can reverse the polarisation's sign, as they do in iron.", "In our tests r²SCAN made most magnetic metals' net moments too large, a few by over half. A weak moment can be several times too large, and even a large one may not be real."], "caution": "Some of these results are doubtful; see the notes after them.", "structure": {"cell": {"a": 6.235, "c": 5.969}, "sites": [["La", "2c", "1/3", "2/3", 0.25], ["Mn", "2a", 0, 0, 0], ["Ge", "6h", 0.8041, 0.6082, 0.25]], "relaxed_in": "r²SCAN", "starting_structure": "a calculated one from the Alexandria database"}, "values": {"magnetic_order": "ferromagnetic", "kind_of_order_is_decided_in_this_method": true, "net_moment_μB_per_formula_unit": 3.12, "magnetisation_T": 0.36, "site_moments_μB": {"La": -0.03, "Mn": 3.43, "Ge": -0.06}, "spin_polarisation_at_fermi_level_percent": 44, "list_of_orders": [{"order": "parallel spins", "energy_meV_per_magnetic_atom": 0}, {"order": "spins opposed in none of the Mn–Mn pairs at 2.98 Å and 1/3 at 6.24 Å", "energy_meV_per_magnetic_atom": 46}, {"order": "spins opposed in half of the Mn–Mn pairs at 2.98 Å and 2/3 at 6.24 Å", "energy_meV_per_magnetic_atom": 80}, {"order": "spins opposed in all of the Mn–Mn pairs at 2.98 Å and 2/3 at 6.24 Å", "energy_meV_per_magnetic_atom": 93}]}, "ground_state": {"method": "r²SCAN", "program": "dft", "energy_above_hull_meV_per_atom": 50}, "notes_on_the_results": {"notes": ["By their coarse meshes of k-points, the list's energies can be several meV off.", "Learned potentials relaxed some other structures of this formula and put them higher, and DFT didn't calculate them, so one may still be lower.", "This is the lowest state found from seven collinear starts. The list's distances and energies, per Mn, are from rougher runs with fewer k-points, on the structure relaxed from parallel spins. With the two compared states relaxed and with the full k-points, the best other state of short period (spins opposed in all of the pairs at 2.98 Å and 2/3 at 6.24 Å) lies 85 meV per Mn higher. An order that turns over less often, as with two layers up and two down, or unevenly, as with one spin in four, lies closer to parallel spins, at +43 meV per Mn with the full k-points, but isn't counted as the best other state. At least one more order whose period is longer than the shortest in its direction lies closer too, and isn't counted either. The list leaves out further states, from +95 up."]}}